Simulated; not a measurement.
{"film": "amorphous Ga–Zn oxide (Ga:Zn = 1:1)", "defect": "a proton", "series": "Protons in whole cells of amorphous In–Ga–Zn oxides, from film to film", "method": "Plane-wave PAW DFT in our DFT code, at the one k-point (¼, ¼, ¼) and at the film's own fixed lattice. r²SCAN found the structures, with the middle of a smooth cutoff at 330 eV in the searches and then at 540 eV. HSE06, DD-PBE0 and HISS are single points at those structures, at 510 eV. DD-PBE0 has 1/ε∞ = 0.306 of exact exchange, by the film's calculated ε∞, and HISS is a double range-separated hybrid. An even number of electrons was relaxed without spin, and then tested for a lower magnetic state in r²SCAN, but not in the hybrids. \"HSE06, relaxed\" has each structure converged again in HSE06. The search alone was at the k-point (½, ½, ½). A site is named by the metals about its O in the perfect film. The proton was relaxed from three starts on every O, and from more on the lower ones, with no anneal of the film. The hydride was relaxed in holes throughout the cell, and again about the lowest. A minimum or a hop wasn't kept if its atoms that move over 0.5 Å are 20 or more, and form a chain across the cell, and so join their own images. A glass can relax for good when it's disturbed. So at low or limiting minima the defect was undone and the film relaxed, and any gain of over 0.05 eV was added back there, and at each minimum that is nearer to that film than to the first. That test can miss a gain, so a low site may still owe some of its depth to one. It can also find a gain that a form hadn't taken, which puts that form too high. At −1, H was also searched throughout the cell as a hydroxyl beside two electrons that metals trap, mostly by drawing two metals together as the O between them made way. That search was at (¼, ¼, ¼), and passed over any form whose undoing left the glass itself lower. Each such form has its own correction for images. It had no hops, so how fast it arises is unknown. The table's energies are r²SCAN single points at 540 eV on the search's structures. An O's lowest minimum may also be one that the search for hops came upon, and the low sites were searched hardest. The cell's lowest were relaxed again at 540 eV. A linear fit of ours, of the hybrids' energies to interatomic distances, then picked any further minima of charge +1 that a hybrid might put under the lowest, and up to three of those were converged too. One was passed over if it lay in another relaxed film, or if its own or a neighbour's undoing showed a gain in r²SCAN, or by that fit one of over half its depth in a hybrid. No value is the fit's. A formation energy has the Fermi level at the same method's conduction edge, with the atoms at rest, counts O from ½O₂ and H from ½H₂, and has Kumagai and Oba's correction for a charge's images, as the mean over the cell's converged structures at that charge. The level is the Fermi level at which the lowest forms that were found at the two charges tie, wherever they lie in the cell. It's counted from that edge, so one in the gap is negative. Lengths, charges and harmonic wavenumbers are r²SCAN's. In, Ga and Zn count as bonded to O within 2.65, 2.35 and 2.5 Å, and to H within 2.45, 2.2 and 2.25. A bond to O is broken or made if it passes that by 0.15 Å on both sides.", "film's_making": "The film is modelled by 8 cubic, periodic and stoichiometric cells of 162 atoms, with no surface and no hydrogen of their own. A learned potential cooled each from a melt, at 10 K/ps from 1,900 to 700 K, at no pressure. r²SCAN relaxed the cells to zero pressure, though a cube keeps a shear stress of about 1 GPa, and aged them: it put a vacancy (neutral, and +2) or a proton at each O, or a hydride beside each metal atom, relaxed, undid that and relaxed again, and kept any form that was over 0.04 eV lower with no O–O or metal–metal bond. A wider search can still find lower ones. A sputtered or ALD film isn't made so, and its structure may differ.", "known_errors": "In six cells of different compositions, r²SCAN's search for the proton went on with more starts at every O and about 70% more hops, which lowered the lowest site in one, by 0.06 eV. An anneal by a learned potential, of 32 ps at up to 900 K, then led to a deeper site in two, by 0.12 and 0.18 eV (9 and 15% of the long-range barrier), or in all six, by up to 0.5, if changes that span the cell count. None of those cells was of lowered density. Some of a site's depth in a hybrid may be a gain of the film's that r²SCAN lacks. The remaining tests were of defects at single sites in such films. Forms in five compositions were relaxed again in cells eight times as large, in r²SCAN at the lower cutoff and with no new search. Some bare vacancies then gave their electrons to the band, and fell by 0.4 to 1.5 eV (30% of r²SCAN's gap or more), so the small cell can hold forms that a film wouldn't. They were all three neutral ones whose filled level lay within 0.3 eV of the conduction edge, three of 13 from there to 0.7, and seven of nine at +1 within 0.6, but none of 13 deeper forms. With electrons kept at the defect, 39 levels moved by 0.05 eV (root mean square; 4% of that gap), and 81 formation energies by 0.06, but 20 others, in which more than five atoms move over 0.5 Å, by 0.18 (15%). At the same structures, 16 r²SCAN levels differed in VASP by 0.04 eV, and 40 formation energies by 0.07 (root mean squares; 3 and 5% of the gap). From each method's conduction edge, 29 levels lay on average 0.57 eV higher in r²SCAN than in the RPA with G₀W₀'s edge, and 0.40 higher in HSE06 (19 and 14% of G₀W₀'s gap). DD-PBE0's and HISS's differed from the RPA's by 2 and 5% of it (root mean squares), though their gaps are 17% wider. Those tests were made before the hydroxyl was searched at −1. With about twice the starts its energy stayed within 0.05 eV at 17 of 24 sites, fell at six, by up to 0.3 eV (about 25% of r²SCAN's gap), and rose at one, by 0.4. A site then also starts from the whole cell's other minima, which lowered about one in eight, by a median of 0.3 eV and up to 1.2. Others may be missed by as much. In cells eight times as large, 20 forms with two electrons trapped beside one H were relaxed again too. Five of the nine whose filled level lay over r²SCAN's conduction edge or within 0.3 eV of it gave them to the band, but none of 11 deeper ones. With their electrons kept, their levels moved by 0.05 eV (root mean square; 3% of r²SCAN's gap). With the hydroxyl, 13 r²SCAN levels differed in VASP by 0.02 eV (2% of the gap), and 11 lay on average 0.57 eV over the RPA's, HSE06's 0.36 over, DD-PBE0's 0.04 under and HISS's 0.06 over (19, 12, 1 and 2% of G₀W₀'s gap). The correction for images puts its whole charge at the H, which by a model of two point charges lowers its level by about 0.02 eV.", "lab_check": "We found no measured thermodynamic level or formation energy of this defect in an amorphous film, so those and their trends with composition are unchecked. r²SCAN and HSE06 make H a shallow donor in crystalline ZnO, In₂O₃ and β-Ga₂O₃, as H or muonium is observed to be, while DD-PBE0 and HISS put its (+1/−1) level 0.3 eV under β-Ga₂O₃'s conduction edge. In dense amorphous InGaZnO₄ each method makes the lowest H⁺ stabler than the lowest H⁻ up to the conduction edge, in all eight cells, and in HSE06 no neutral atom was stable at any of 58 sites, as measured carriers and muons imply. A hydroxyl beside two trapped electrons, which was searched after that check, is stabler than the cell's lowest H⁺ at the edge in one of them in DD-PBE0 and HISS, and in none in r²SCAN or HSE06. With no bar set, H⁻'s filled level there (at the 50 or so sites where it stood out from the valence band) was on average 27% shallower in HSE06 than a measured state that grows with H but may be OH's, and 3 to 6% deeper in HISS and DD-PBE0. Five of hydrogen's harmonic wavenumbers in crystalline ZnO and In₂O₃ were 5.3% from measured ones in r²SCAN (root mean square, with the stretches' anharmonicity taken out), which just misses our bar of 5%. HSE06's gap of amorphous InGaZnO₄ is 21% under measured ones, and DD-PBE0's and HISS's are 8 to 9% over.", "cell": {"name": "cell 7", "atoms": "Ga36 Zn36 O90", "side_Å": 12.69, "film's_density_g/cm³": 5.17, "defects_per_cm³": "5e+20"}, "table_in_r²SCAN": {"columns": "the O and its metals; and at its lowest minimum, H's distances to that O and to the next in Å, the furthest move of an atom of the film in Å, and the energy. Energies are in eV, over the table's lowest.", "rows": ["72 Ga2Zn2 0.972 2.17 1.8 0.65", "73 Zn4 0.972 2.30 1.3 0.11", "74 Ga2Zn 0.969 2.76 0.2 1.32", "75 Ga2Zn 1.038 1.54 1.7 0.57", "76 Ga2Zn2 1.009 1.63 0.8 1.07", "77 GaZn3 0.983 1.84 0.8 1.09", "78 Ga2Zn 0.969 2.23 1.1 0.87", "79 Ga2Zn 0.978 2.01 0.3 1.67", "80 GaZn2 0.984 1.98 1.8 0.97", "81 Ga2Zn2 0.975 2.32 1.5 0.59", "82 GaZn2 0.974 2.19 0.6 0.65", "83 GaZn3 0.974 2.36 1.8 0.77", "84 GaZn3 0.974 2.52 1.2 1.00", "85 GaZn3 0.976 2.33 0.7 1.11", "86 GaZn2 0.971 2.49 0.3 0.27", "87 GaZn2 0.987 1.99 2.2 0.97", "88 GaZn2 0.981 1.77 0.5 0.67", "89 Ga2Zn 0.985 2.04 0.4 1.09", "90 Ga2Zn 0.977 1.99 0.4 1.09", "91 GaZn2 0.973 2.11 1.3 0.07", "92 Ga3 0.967 2.52 0.7 0.54", "93 Ga2Zn 0.970 2.54 0.2 0.70", "95 GaZn3 0.971 2.17 0.8 0.99", "96 Ga2Zn 0.995 1.83 0.3 0.34", "97 Ga2Zn 0.994 1.85 1.9 0.93", "98 Ga2Zn 1.005 1.65 1.0 0.81", "99 Ga2Zn 0.989 1.88 0.5 0.57", "100 Ga2Zn 1.007 1.68 1.6 0.47", "101 Ga3 1.012 1.75 0.3 1.73", "102 Ga2Zn 0.999 1.95 0.5 1.01", "103 Ga2Zn2 0.999 1.57 1.4 0.61", "104 Ga2Zn 0.969 2.66 1.8 0.74", "105 GaZn2 0.971 2.13 2.2 0.47", "106 Zn4 0.971 2.38 1.1 0.98", "107 Ga2Zn 0.974 2.53 0.2 1.49", "108 GaZn3 0.990 1.83 0.6 1.13", "109 GaZn2 0.976 2.00 0.6 0.77", "110 Ga2Zn 0.986 1.81 0.4 0.79", "111 GaZn2 1.005 1.68 0.5 0.65", "112 Ga2Zn 0.977 2.41 0.3 1.17", "113 Ga2Zn 1.013 1.58 1.2 0.67", "114 Zn4 0.979 1.78 2.2 0.17", "115 Ga2Zn 0.972 2.26 1.6 0.61", "116 Ga2Zn 0.983 1.87 1.1 1.24", "117 GaZn2 0.967 2.56 2.9 0.71", "118 Ga2Zn 0.979 2.01 0.7 0.53", "119 Ga3 1.054 1.51 0.4 0.96", "120 Ga3 0.989 1.99 0.3 1.26", "121 Ga3 0.991 1.80 0.8 0.95", "122 Ga2Zn 0.987 1.80 1.0 0.81", "123 Ga3 0.972 2.28 0.8 1.37", "124 Ga2Zn 0.989 1.91 0.2 1.35", "125 GaZn3 1.009 1.69 0.9 1.34", "126 Ga2Zn 0.995 1.62 1.1 0.61", "127 GaZn3 1.005 1.71 0.8 1.12", "128 Ga2Zn 0.981 1.82 0.7 0.70", "129 GaZn2 0.989 1.90 1.1 0.33", "130 GaZn3 1.013 1.63 1.1 0.89", "131 Ga2Zn2 0.992 1.95 1.1 1.54", "132 Ga2Zn 0.981 2.06 0.5 1.42", "133 Ga3 0.994 1.70 0.5 0.88", "134 GaZn2 0.981 1.86 1.8 0.47", "135 GaZn2 0.981 2.29 0.3 0.56", "136 GaZn3 1.001 1.72 1.6 0.39", "137 GaZn3 0.985 1.74 0.7 1.07", "138 GaZn2 0.998 1.66 2.2 0.00", "139 Ga2Zn 1.004 1.68 0.4 1.10", "140 GaZn3 1.005 1.76 1.5 1.12", "141 GaZn2 0.989 1.86 0.3 0.70", "142 GaZn3 0.999 1.73 0.9 0.87", "143 Ga2Zn 0.985 1.90 1.8 0.70", "144 Ga3 1.026 1.51 1.2 1.12", "145 Ga2Zn 0.986 1.74 0.9 0.10", "146 Ga2Zn 1.011 1.65 0.3 1.11", "147 GaZn3 0.986 1.84 0.9 0.63", "148 GaZn3 0.973 2.16 0.9 0.73", "149 Ga2Zn 1.014 1.70 0.8 1.11", "150 Zn4 0.972 2.56 2.2 0.92", "151 Ga2Zn2 0.983 1.89 0.3 0.82", "152 Ga2Zn2 0.981 1.99 0.6 0.65", "153 Ga2Zn 0.974 2.20 0.8 0.88", "154 Ga3 1.045 1.61 0.4 1.09", "155 Ga2Zn 0.982 2.31 0.5 0.73", "156 Ga2Zn 0.976 1.91 1.5 0.64", "157 Ga2Zn2 0.987 1.77 1.6 0.75", "158 GaZn2 0.985 1.86 0.2 0.62", "159 Ga2Zn2 0.985 2.08 1.8 1.12", "160 Ga2Zn2 0.979 2.22 0.5 0.95", "161 Ga2Zn2 0.973 1.92 1.1 0.46"], "mean_eV": 0.84, "standard_deviation_eV": 0.35, "mean_by_metals_eV": {"Zn4": "0.54 at 4 sites", "GaZn2": "0.55 at 16 sites", "Ga2Zn2": "0.84 at 11 sites", "Ga2Zn": "0.88 at 34 sites", "GaZn3": "0.95 at 15 sites", "Ga3": "1.10 at 9 sites"}}, "O_on_which_no_minimum_was_kept": {"Ga2Zn": 1}, "cell's_gap_eV": {"r²SCAN": 1.85, "HSE06": 3.09, "DD-PBE0": 4.35, "HISS": 3.98, "HSE06, relaxed": 3.12}, "lowest_at_charge_+1": [{"site": "O 138 (GaZn2)", "its_metals_in_the_perfect_film_(and_how_many_O_each_has)": "Ga at 1.79 Å (4 O), Zn at 1.93 Å (4 O), Zn at 1.95 Å (4 O)", "hydrogen_is": "a hydroxyl", "hydrogen": [{"nearest_O_Å": 0.997, "next_O_Å": 1.66, "between_those_O_Å": 2.62, "nearest_O's_metals": "Ga at 1.83 Å (4 O), Zn at 1.97 Å (4 O)", "Bader_charge_e": 0.64}], "H's_wavenumbers_cm⁻¹": [3058, 1167, 842], "film's_change": {"furthest_move": "Zn by 2.16 Å", "move_over_0.5_Å": "3 Zn and 1 O", "bonds_broken": "4 Zn–O", "bonds_made": "4 Zn–O"}, "atoms_within_3.5_Å_xyz": "H 0.00 0.00 0.00; O -0.04 0.50 0.86; O -0.09 -1.25 -1.09; Zn -0.61 -0.68 2.33; Ga -0.27 2.31 0.96; Zn -1.92 -1.64 -0.39; Zn 1.07 -2.61 -0.38; Ga 0.25 -0.67 -2.80; O -2.82 -0.15 -1.19; O -2.02 -1.73 1.55; O 2.13 -2.12 1.18; O 0.07 1.73 -2.86; O 2.00 -0.03 -2.86", "formation_energy_eV": {"r²SCAN": -0.67, "HSE06": -0.39, "DD-PBE0": 0.12, "HISS": -0.05, "HSE06, relaxed": -0.37}}, {"site": "O 91 (GaZn2)", "its_metals_in_the_perfect_film_(and_how_many_O_each_has)": "Ga at 1.82 Å (4 O), Zn at 1.91 Å (4 O), Zn at 2.04 Å (4 O)", "hydrogen_is": "a hydroxyl", "hydrogen": [{"nearest_O_Å": 0.973, "next_O_Å": 2.11, "between_those_O_Å": 3.0, "nearest_O's_metals": "Ga at 1.86 Å (4 O), Zn at 1.99 Å (4 O)", "Bader_charge_e": 0.61}], "H's_wavenumbers_cm⁻¹": [3597, 1059, 580], "film's_change": {"furthest_move": "Zn by 1.26 Å", "move_over_0.5_Å": "1 Zn and 1 O", "bonds_broken": "1 Zn–O"}, "atoms_within_3.5_Å_xyz": "H 0.00 0.00 0.00; O -0.91 0.32 -0.10; O 2.01 -0.13 -0.62; Zn -0.77 1.68 -1.56; Ga -2.11 -0.27 1.19; O 1.36 1.52 1.56; O 0.66 -2.49 1.29; Zn 1.92 -2.16 -0.22; Ga 1.71 -0.26 -2.44; O 0.24 0.69 -2.91; Zn 0.66 0.31 2.92; Ga 2.75 1.24 0.38; O -1.20 -0.55 2.77; O 0.22 3.10 -0.75; Ga 0.38 2.98 1.13; O 1.10 -2.03 -2.37", "formation_energy_eV": {"r²SCAN": -0.61, "HSE06": -0.34, "DD-PBE0": 0.17, "HISS": 0.01, "HSE06, relaxed": -0.33}}, {"site": "O 145 (Ga2Zn)", "its_metals_in_the_perfect_film_(and_how_many_O_each_has)": "Ga at 1.83 Å (4 O), Zn at 1.93 Å (4 O), Ga at 2.04 Å (5 O)", "hydrogen_is": "a hydroxyl", "hydrogen": [{"nearest_O_Å": 0.986, "next_O_Å": 1.74, "between_those_O_Å": 2.71, "nearest_O's_metals": "Ga at 1.86 Å (4 O), Zn at 1.97 Å (4 O)", "Bader_charge_e": 0.62}], "H's_wavenumbers_cm⁻¹": [3282, 1180, 722], "film's_change": {"furthest_move": "O by 0.95 Å", "move_over_0.5_Å": "2 O", "bonds_broken": "1 Ga–O"}, "atoms_within_3.5_Å_xyz": "H 0.00 0.00 0.00; O 0.54 0.82 0.02; O -0.93 -1.44 0.34; Ga 0.63 1.63 -1.65; Zn 0.56 1.44 1.89; Ga -1.91 -1.40 -1.23; O -1.45 0.07 -2.26; Ga 0.44 -2.52 0.90; O 1.80 -2.10 -0.27; Zn -2.13 -0.84 1.83; O -1.27 0.68 2.64; O 1.10 0.41 -2.93; O -3.31 -0.40 0.29; O -0.82 2.78 -1.69; O -0.58 -2.36 -2.36; Ga 3.26 -1.00 0.05; O 3.32 0.82 0.54", "formation_energy_eV": {"r²SCAN": -0.57, "HSE06": -0.34, "DD-PBE0": 0.16, "HISS": -0.07, "HSE06, relaxed": -0.32}}], "lowest_H⁻_at_charge_−1,_from_164_starts": [{"hydrogen_is": "H on metal", "hydrogen": [{"nearest_O_Å": 2.547, "its_metals": "Ga at 1.58 Å (4 O)", "Bader_charge_e": -0.43}], "H's_wavenumbers_cm⁻¹": [1810, 868, 640], "film's_change": {"furthest_move": "O by 0.39 Å"}, "atoms_within_3.5_Å_xyz": "H 0.00 0.00 0.00; Ga -0.90 -1.23 0.40; Zn 1.09 1.06 -1.74; Zn 2.04 -1.37 -0.24; O -1.60 -0.28 1.96; O 0.54 -2.26 -1.10; O 2.51 0.64 -0.44; O 0.76 2.13 1.40; O -0.22 -0.03 -2.65; Ga 2.15 0.95 1.39; O 2.04 -0.91 1.64; O -2.33 -1.56 -0.75; Zn -0.43 1.23 2.61; O -0.58 -2.93 1.17; O 0.44 2.90 -1.64; Ga 0.29 -1.77 -2.84; Zn -0.02 3.40 0.22", "formation_energy_eV": {"r²SCAN": 0.31, "HSE06": 0.06, "DD-PBE0": -0.5, "HISS": -0.37, "HSE06, relaxed": 0.05}}, {"hydrogen_is": "H on metal", "hydrogen": [{"nearest_O_Å": 2.588, "its_metals": "Zn at 1.66 Å (4 O), Zn at 1.69 Å (4 O)", "Bader_charge_e": -0.43}], "H's_wavenumbers_cm⁻¹": [1698, 794, 654], "film's_change": {"furthest_move": "Zn by 0.38 Å"}, "atoms_within_3.5_Å_xyz": "H 0.00 0.00 0.00; Zn 1.44 -0.61 0.56; Zn -0.77 1.37 -0.63; O 0.55 -0.57 2.46; O 0.20 0.86 -2.54; O 0.38 -2.48 -1.01; O -2.47 0.26 -1.10; O 0.42 2.64 0.55; O 2.90 0.84 0.73; O 2.68 -0.88 -1.33; Ga -1.06 -1.41 2.60; Ga -3.14 0.13 0.59; O -2.54 1.85 1.09; Ga 2.24 2.52 0.37; O -2.60 -0.52 2.23; O -0.88 -2.93 1.63; O 2.25 -2.53 0.74", "formation_energy_eV": {"r²SCAN": 0.64, "HSE06": 0.46, "DD-PBE0": -0.08, "HISS": 0.08, "HSE06, relaxed": 0.44}}], "level_(+1/−1)_with_H⁻_alone_at_−1,_from_the_conduction_edge_eV": {"r²SCAN": 0.49, "HSE06": 0.22, "DD-PBE0": -0.31, "HISS": -0.15, "HSE06, relaxed": 0.21}, "methods_agree_on_its_sign": false, "lowest_hydroxyls_beside_two_trapped_electrons_at_charge_−1,_from_361_starts": [{"hydrogen_is": "a hydroxyl", "hydrogen": [{"nearest_O_Å": 0.969, "next_O_Å": 2.43, "between_those_O_Å": 3.22, "nearest_O's_metals": "Zn at 1.91 Å (4 O), Zn at 1.99 Å (3 O)", "Bader_charge_e": 0.59}], "trapped_electrons": {"of_the_highest_filled_level": "Zn with 3 O has 21% (and gains 0.50 e), Ga with 3 O has 18% (and gains 0.68 e)", "closest_of_those_metals": "Zn–Ga at 2.34 Å, against 2.84 in the perfect film"}, "H's_wavenumbers_cm⁻¹": [3689, 841, 577], "film's_change": {"furthest_move": "O by 2.11 Å", "move_over_0.5_Å": "3 O, 1 Ga and 1 Zn", "bonds_broken": "2 Ga–O and 1 Zn–O", "bonds_made": "1 Ga–O"}, "atoms_within_3.5_Å_xyz": "H 0.00 0.00 0.00; O 0.92 0.13 0.26; O -1.28 -0.69 -1.94; Zn 1.44 1.97 0.25; Zn 1.44 -0.26 2.14; O -2.37 -0.74 0.81; O 0.34 -2.00 2.04; O -0.25 0.49 2.83; Zn -2.09 -1.97 -0.71; Ga -1.51 -0.82 2.43; Zn 2.82 -0.28 -1.42; O 1.59 -1.51 -2.29; O 2.33 1.62 -1.52; O -0.52 -3.13 -0.58; Ga 0.83 -3.10 0.66; Ga 0.09 -0.95 -3.15; Zn 0.60 2.28 -2.34; O -1.40 2.28 -2.09; Ga -2.31 0.73 -2.40", "formation_energy_eV": {"r²SCAN": 0.66, "HSE06": 0.43, "DD-PBE0": -0.1, "HISS": 0.07, "HSE06, relaxed": 0.41}}, {"hydrogen_is": "a hydroxyl", "hydrogen": [{"nearest_O_Å": 0.971, "next_O_Å": 2.4, "between_those_O_Å": 2.77, "nearest_O's_metals": "Ga at 1.90 Å (4 O), Zn at 2.20 Å (4 O), Zn at 2.30 Å (3 O)", "Bader_charge_e": 0.58}], "trapped_electrons": {"of_the_highest_filled_level": "Ga with 3 O has 22% (and gains 0.71 e), Zn with 3 O has 21% (and gains 0.46 e)", "closest_of_those_metals": "Ga–Zn at 2.39 Å, against 3.25 in the perfect film"}, "H's_wavenumbers_cm⁻¹": [3675, 993, 685], "film's_change": {"furthest_move": "O by 1.94 Å", "move_over_0.5_Å": "2 O and 1 Zn", "bonds_broken": "1 Ga–O and 1 Zn–O", "bonds_made": "2 Zn–O"}, "atoms_within_3.5_Å_xyz": "H 0.00 0.00 0.00; O 0.08 0.21 0.95; Ga -1.07 1.71 1.09; O -1.62 1.63 -0.70; O -1.66 -1.25 -1.29; Zn -0.42 -1.81 1.67; Zn 2.10 1.31 1.01; O 2.95 -0.30 0.54; Ga -2.66 0.28 -1.41; O -0.03 -0.15 -3.12; Ga -0.45 -1.81 -2.58; O -2.29 -1.83 1.30; Zn -0.54 2.25 -2.26; O 1.43 2.04 -2.23; O 0.94 -3.04 1.12; Zn 2.56 -2.02 1.15; O 1.06 -2.67 -1.97", "formation_energy_eV": {"r²SCAN": 0.61, "HSE06": 0.36, "DD-PBE0": -0.14, "HISS": 0.13, "HSE06, relaxed": 0.34}, "notes": ["The film doesn't go back once this form is undone, but in r²SCAN stays 0.54 eV over where it began, which could hide a gain of its own."]}, {"hydrogen_is": "a hydroxyl", "hydrogen": [{"nearest_O_Å": 1.003, "next_O_Å": 1.62, "between_those_O_Å": 2.6, "nearest_O's_metals": "Ga at 1.88 Å (4 O), Ga at 1.93 Å (5 O)", "Bader_charge_e": 0.64}], "trapped_electrons": {"of_the_highest_filled_level": "Zn with 2 O has 25% (and gains 0.58 e), Ga with 3 O has 22% (and gains 0.62 e)", "closest_of_those_metals": "Zn–Ga at 2.32 Å, against 3.00 in the perfect film"}, "H's_wavenumbers_cm⁻¹": [2957, 1252, 870], "film's_change": {"furthest_move": "O by 1.64 Å", "move_over_0.5_Å": "3 O and 2 Ga", "bonds_broken": "3 Ga–O and 1 Zn–O", "bonds_made": "3 Ga–O and 1 Zn–O"}, "atoms_within_3.5_Å_xyz": "H 0.00 0.00 0.00; O -0.31 0.89 0.34; O 0.75 -1.43 -0.16; Ga 0.46 1.10 2.09; Ga -0.51 2.25 -0.94; Ga 2.24 -0.98 0.85; O -0.35 -0.58 2.64; Zn -0.45 -2.78 0.50; O 2.94 0.39 -0.17; O 1.21 2.47 -1.49; Zn 1.33 -2.20 -1.86; O 2.17 -0.16 2.49; O 1.78 2.40 1.48; O -1.40 1.86 -2.51; O -2.87 1.89 -0.13; Ga 2.59 2.27 -0.24; Zn -0.65 -0.04 -3.41", "formation_energy_eV": {"r²SCAN": 0.73, "HSE06": 0.54, "DD-PBE0": 0.07, "HISS": 0.29, "HSE06, relaxed": 0.52}}], "that_level_with_the_lower_of_H⁻_and_a_hydroxyl_beside_two_trapped_electrons_eV": {"r²SCAN": 0.49, "HSE06": 0.22, "DD-PBE0": -0.31, "HISS": -0.15, "HSE06, relaxed": 0.21}, "methods_agree_on_that_one's_sign": false, "notes": ["The defect was undone at 59 minima of charge +1, and the film gained under 0.05 eV at each."], "run_times": ["rough r²SCAN relaxations of a search, in our DFT code, 73 runs (162 to 163 atoms): 8 to 43 s each on one H200.", "rough r²SCAN relaxations of a search, in our DFT code (163 atoms): 27 s on one H100.", "r²SCAN single points at the search's sites, with the search for lower states, in our DFT code, 4 runs (163 atoms): 51 to 71 s each on one H200.", "r²SCAN single points at the search's sites, with the search for lower states, in our DFT code (163 atoms): 10 s on one H100.", "r²SCAN relaxation and single point, in our DFT code (163 atoms): 12 s on one H100.", "single points in HSE06, DD-PBE0, HISS, with the search for lower states, in our DFT code, 20 runs (162 to 163 atoms): 34 to 69 s each on one H200.", "HSE06 relaxation and single point, in our DFT code, 9 runs (162 to 163 atoms): 17 to 19 s each on one H200.", "r²SCAN relaxation and single point, in our DFT code, 8 runs (162 to 163 atoms): 11 to 16 s each on one H200.", "single points in r²SCAN, HSE06, DD-PBE0, HISS, with the search for lower states, in our DFT code (162 atoms): 113 s on one H200.", "single points in HSE06, with the search for lower states, in our DFT code (162 atoms): 30 s on one H200.", "the whole cell's rough r²SCAN force constants, by finite differences, in our DFT code, 16 runs (163 atoms): 100 to 170 s each on one H200.", "r²SCAN saddle search and single point, in our DFT code, 11 runs (163 atoms): 12 to 17 s each on one H200.", "HSE06 saddle search and single point, in our DFT code, 8 runs (163 atoms): 23 to 41 s each on one H100.", "HSE06 saddle search and single point, in our DFT code, 9 runs (163 atoms): 20 to 24 s each on one H200.", "the molecule H₂ in each method, in our DFT code (2 atoms): 50 s on one H200.", "r²SCAN saddle search and single point, in our DFT code, 7 runs (163 atoms): 226 to 509 s each on 8 vCPUs (AMD EPYC, Intel Xeon).", "single points in HSE06, DD-PBE0, HISS, with the search for lower states, in our DFT code, 10 runs (163 atoms): 37 to 79 s each on one H100.", "the whole cell's rough r²SCAN force constants, by finite differences, in our DFT code, 7 runs (163 atoms): 118 to 165 s each on one H100.", "r²SCAN force constants by finite differences, in our DFT code, 7 runs (163 atoms): 9 to 13 s each on one H200.", "rough r²SCAN relaxations of a search, in our DFT code, 96 runs (162 to 163 atoms): 180 to 2,008 s each on 4 vCPUs (AMD EPYC, Intel Xeon).", "r²SCAN relaxation and single point, in our DFT code, 4 runs (162 to 163 atoms): 240 to 329 s each on 8 vCPUs (Intel Xeon).", "HSE06 relaxation and single point, in our DFT code, 3 runs (163 atoms): 23 to 27 s each on one H100.", "r²SCAN force constants by finite differences, in our DFT code, 3 runs (163 atoms): 395 to 677 s each on 8 vCPUs (AMD EPYC, Intel Xeon)."]}